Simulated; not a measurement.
{"material": "amorphous B₀.₈Mg₀.₂O₁.₄ on 4H-SiC", "family": "amorphous insulators on GaN and silicon carbide", "design": {"channel": "4H-SiC", "host": "B", "guest": "Mg", "share": 0.2, "nitrogen": 0}, "what": "one periodic stack of amorphous B₀.₈Mg₀.₂O₁.₄ and 4H-SiC(0001), with two interfaces", "formula": "Mg10B40C120H24O82Si120", "method": "Quenched from the melt with the learned potential PET-MAD, and partly relaxed in r²SCAN with the channel's inner planes held. The barriers use this stack's line-up, HSE06 edges for the channel, and dielectric-dependent PBE0 edges for the vibrating glass. The channel is two mirrored halves, whose backs are capped with hydrogen and face each other across a gap.", "check_against_measurements": {"summary": "Barriers for holes were compared with 18 photoemission values from three groups, mostly of simple oxides on GaN. A change of insulator within one group's values was 0.63 eV off, against 1.03 eV for predicting no change, but among the metal oxides alone it was hardly better than predicting no change. Barriers for electrons failed the same check (1.6 eV off, no better than no change), and oxynitrides, the interface's own dipole and the other properties are unchecked.", "properties": {"barrier for holes": {"bar": "missed, with an error in a change of 0.63 eV, where 0.5 was allowed and predicting no change gives 1.03", "least_change_taken_as_resolved": "0.65 eV"}}, "failed": {"barrier for electrons": "an error in a change of 1.63 eV, against a bar of 0.50 and 1.60 for predicting no change"}}, "caveats": ["The hybrid's gaps of these glasses can miss those of real films by about 2 eV either way. Silica's is 9.9 eV against a measured 8.9 (Afanas'ev and Stesmans, 2000), and MgO's barriers on GaN are 2.3 eV for holes and 0.1 for electrons, against a measured 1.2 and 2.8 (Supardan and colleagues, 2019)."], "caution": "Some of these results are doubtful; see the notes after them.", "quench_ps": 13.8, "barriers_ev": {"electrons": 2.712, "holes": 3.098}, "r2scan_gap_at_one_k_point_ev": 2.981, "largest_force_left_ev_angstrom": 0.075, "structure_from_learned_potential": {"lattice_angstrom": [[9.228, 5.328, 0.0], [-9.228, 5.328, 0.0], [0.0, 0.0, 46.423]], "sites_fractional": [["Si", 0.9975, 0.4986, 0.592], ["Si", 0.1673, 0.8296, 0.5905], ["Si", 0.9961, 0.9991, 0.5894], ["Si", 0.1692, 0.3392, 0.5893], ["Si", 0.3279, 0.6628, 0.5901], ["Si", 0.3302, 0.1671, 0.5913], ["Si", 0.4933, 0.5067, 0.5913], ["Si", 0.6721, 0.8418, 0.5901], ["Si", 0.5015, 0.0043, 0.5899], ["Si", 0.6668, 0.3297, 0.5911], ["Si", 0.8282, 0.6668, 0.5927], ["Si", 0.8393, 0.165, 0.5889], ["C", 0.1641, 0.6641, 0.5766], ["C", 0.3331, 0.0027, 0.5772], ["C", 0.1661, 0.168, 0.5776], ["C", 0.3315, 0.5018, 0.5749], ["C", 0.4978, 0.8339, 0.5784], ["C", 0.4991, 0.3357, 0.5795], ["C", 0.6644, 0.6689, 0.5779], ["C", 0.835, 0.0009, 0.5742], ["C", 0.6701, 0.1672, 0.5766], ["C", 0.83, 0.5001, 0.5785], ["C", 0.9987, 0.8316, 0.578], ["C", 0.0008, 0.3347, 0.5765], ["Si", 0.166, 0.6657, 0.5362], ["Si", 0.3331, 0.0007, 0.5363], ["Si", 0.1666, 0.1669, 0.5363], ["Si", 0.333, 0.5005, 0.5353], ["Si", 0.4994, 0.8332, 0.5366], ["Si", 0.4998, 0.3339, 0.537], ["Si", 0.6664, 0.667, 0.5367], ["Si", 0.8336, 0.0001, 0.535], ["Si", 0.6676, 0.1669, 0.5359], ["Si", 0.8327, 0.5002, 0.5369], ["Si", 0.9991, 0.8323, 0.5367], ["Si", 0.0003, 0.3339, 0.536], ["C", 0.1667, 0.5, 0.5226], ["C", 0.3333, 0.8333, 0.5226], ["C", 0.1667, 1.0, 0.5226], ["C", 0.3333, 0.3333, 0.5226], ["C", 0.5, 0.6667, 0.5226], ["C", 0.5, 0.1667, 0.5226], ["C", 0.6667, 0.5, 0.5226], ["C", 0.8333, 0.8333, 0.5226], ["C", 0.6667, 1.0, 0.5226], ["C", 0.8333, 0.3333, 0.5226], ["C", 0.0, 0.6667, 0.5226], ["C", 0.0, 0.1667, 0.5226], ["Si", 0.1667, 0.5, 0.4818], ["Si", 0.3333, 0.8333, 0.4818], ["Si", 0.1667, 1.0, 0.4818], ["Si", 0.3333, 0.3333, 0.4818], ["Si", 0.5, 0.6667, 0.4818], ["Si", 0.5, 0.1667, 0.4818], ["Si", 0.6667, 0.5, 0.4818], ["Si", 0.8333, 0.8333, 0.4818], ["Si", 0.6667, 1.0, 0.4818], ["Si", 0.8333, 0.3333, 0.4818], ["Si", 0.0, 0.6667, 0.4818], ["Si", 0.0, 0.1667, 0.4818], ["C", 0.1667, 0.6667, 0.4683], ["C", 0.3333, 0.0, 0.4683], ["C", 0.1667, 0.1667, 0.4683], ["C", 0.3333, 0.5, 0.4683], ["C", 0.5, 0.8333, 0.4683], ["C", 0.5, 0.3333, 0.4683], ["C", 0.6667, 0.6667, 0.4683], ["C", 0.8333, 0.0, 0.4683], ["C", 0.6667, 0.1667, 0.4683], ["C", 0.8333, 0.5, 0.4683], ["C", 0.0, 0.8333, 0.4683], ["C", 0.0, 0.3333, 0.4683], ["Si", 0.1667, 0.6667, 0.4276], ["Si", 0.3333, 0.0, 0.4276], ["Si", 0.1667, 0.1667, 0.4276], ["Si", 0.3333, 0.5, 0.4276], ["Si", 0.5, 0.8333, 0.4276], ["Si", 0.5, 0.3333, 0.4276], ["Si", 0.6667, 0.6667, 0.4276], ["Si", 0.8333, 0.0, 0.4276], ["Si", 0.6667, 0.1667, 0.4276], ["Si", 0.8333, 0.5, 0.4276], ["Si", 0.0, 0.8333, 0.4276], ["Si", 0.0, 0.3333, 0.4276], ["C", 1.0, 0.5, 0.4142], ["C", 0.1667, 0.8333, 0.4142], ["C", 0.0, 0.0, 0.4142], ["C", 0.1667, 0.3333, 0.4142], ["C", 0.3333, 0.6667, 0.4142], ["C", 0.3333, 0.1667, 0.4142], ["C", 0.5, 0.5, 0.4142], ["C", 0.6667, 0.8333, 0.4142], ["C", 0.5, 1.0, 0.4142], ["C", 0.6667, 0.3333, 0.4142], ["C", 0.8333, 0.6667, 0.4142], ["C", 0.8333, 0.1667, 0.4142], ["Si", 1.0, 0.5, 0.3734], ["Si", 0.1667, 0.8333, 0.3734], ["Si", 0.0, 0.0, 0.3734], ["Si", 0.1667, 0.3333, 0.3734], ["Si", 0.3333, 0.6667, 0.3734], ["Si", 0.3333, 0.1667, 0.3734], ["Si", 0.5, 0.5, 0.3734], ["Si", 0.6667, 0.8333, 0.3734], ["Si", 0.5, 1.0, 0.3734], ["Si", 0.6667, 0.3333, 0.3734], ["Si", 0.8333, 0.6667, 0.3734], ["Si", 0.8333, 0.1667, 0.3734], ["C", 0.1667, 0.6667, 0.3598], ["C", 0.3333, 0.0, 0.3598], ["C", 0.1667, 0.1667, 0.3598], ["C", 0.3333, 0.5, 0.3598], ["C", 0.5, 0.8333, 0.3598], ["C", 0.5, 0.3333, 0.3598], ["C", 0.6667, 0.6667, 0.3598], ["C", 0.8333, 0.0, 0.3598], ["C", 0.6667, 0.1667, 0.3598], ["C", 0.8333, 0.5, 0.3598], ["C", 0.0, 0.8333, 0.3598], ["C", 0.0, 0.3333, 0.3598], ["H", 0.1667, 0.6667, 0.3367], ["H", 0.3333, 0.0, 0.3367], ["H", 0.1667, 0.1667, 0.3367], ["H", 0.3333, 0.5, 0.3367], ["H", 0.5, 0.8333, 0.3367], ["H", 0.5, 0.3333, 0.3367], ["H", 0.6667, 0.6667, 0.3367], ["H", 0.8333, 0.0, 0.3367], ["H", 0.6667, 0.1667, 0.3367], ["H", 0.8333, 0.5, 0.3367], ["H", 0.0, 0.8333, 0.3367], ["H", 0.0, 0.3333, 0.3367], ["Si", 0.003, 0.4979, 0.9988], ["Si", 0.1634, 0.8354, 0.9971], ["Si", 0.9948, 0.0005, 0.9996], ["Si", 0.1702, 0.3361, 0.0028], ["Si", 0.3394, 0.6692, 0.0002], ["Si", 0.3318, 0.1704, 0.9998], ["Si", 0.5069, 0.4999, 0.0004], ["Si", 0.6606, 0.8303, 0.0008], ["Si", 0.4989, 0.0033, 0.9993], ["Si", 0.6674, 0.3372, 0.9999], ["Si", 0.8351, 0.6696, 0.0019], ["Si", 0.836, 0.1614, 0.9986], ["C", 0.1684, 0.6688, 0.0113], ["C", 0.3308, 0.0009, 0.012], ["C", 0.1638, 0.165, 0.0138], ["C", 0.3395, 0.5033, 0.014], ["C", 0.4993, 0.8374, 0.0143], ["C", 0.4997, 0.332, 0.0143], ["C", 0.6674, 0.6682, 0.0144], ["C", 0.8291, 0.9961, 0.0138], ["C", 0.67, 0.1686, 0.0115], ["C", 0.8372, 0.5015, 0.0132], ["C", 0.0024, 0.8377, 0.0133], ["C", 0.9986, 0.3312, 0.0134], ["Si", 0.1668, 0.6675, 0.0534], ["Si", 0.3325, 0.9998, 0.0535], ["Si", 0.166, 0.1658, 0.0544], ["Si", 0.335, 0.501, 0.0545], ["Si", 0.4998, 0.8344, 0.0545], ["Si", 0.4997, 0.3329, 0.0545], ["Si", 0.6666, 0.667, 0.0547], ["Si", 0.8325, 0.9993, 0.0543], ["Si", 0.6675, 0.1669, 0.0535], ["Si", 0.8342, 0.5, 0.0541], ["Si", 0.0012, 0.8347, 0.0541], ["Si", 0.9989, 0.3327, 0.0542], ["C", 0.1667, 0.5, 0.0677], ["C", 0.3333, 0.8333, 0.0677], ["C", 0.1667, 1.0, 0.0677], ["C", 0.3333, 0.3333, 0.0677], ["C", 0.5, 0.6667, 0.0677], ["C", 0.5, 0.1667, 0.0677], ["C", 0.6667, 0.5, 0.0677], ["C", 0.8333, 0.8333, 0.0677], ["C", 0.6667, 1.0, 0.0677], ["C", 0.8333, 0.3333, 0.0677], ["C", 0.0, 0.6667, 0.0677], ["C", 0.0, 0.1667, 0.0677], ["Si", 0.1667, 0.5, 0.1085], ["Si", 0.3333, 0.8333, 0.1085], ["Si", 0.1667, 1.0, 0.1085], ["Si", 0.3333, 0.3333, 0.1085], ["Si", 0.5, 0.6667, 0.1085], ["Si", 0.5, 0.1667, 0.1085], ["Si", 0.6667, 0.5, 0.1085], ["Si", 0.8333, 0.8333, 0.1085], ["Si", 0.6667, 1.0, 0.1085], ["Si", 0.8333, 0.3333, 0.1085], ["Si", 0.0, 0.6667, 0.1085], ["Si", 0.0, 0.1667, 0.1085], ["C", 0.1667, 0.6667, 0.1221], ["C", 0.3333, 0.0, 0.1221], ["C", 0.1667, 0.1667, 0.1221], ["C", 0.3333, 0.5, 0.1221], ["C", 0.5, 0.8333, 0.1221], ["C", 0.5, 0.3333, 0.1221], ["C", 0.6667, 0.6667, 0.1221], ["C", 0.8333, 0.0, 0.1221], ["C", 0.6667, 0.1667, 0.1221], ["C", 0.8333, 0.5, 0.1221], ["C", 0.0, 0.8333, 0.1221], ["C", 0.0, 0.3333, 0.1221], ["Si", 0.1667, 0.6667, 0.1627], ["Si", 0.3333, 0.0, 0.1627], ["Si", 0.1667, 0.1667, 0.1627], ["Si", 0.3333, 0.5, 0.1627], ["Si", 0.5, 0.8333, 0.1627], ["Si", 0.5, 0.3333, 0.1627], ["Si", 0.6667, 0.6667, 0.1627], ["Si", 0.8333, 0.0, 0.1627], ["Si", 0.6667, 0.1667, 0.1627], ["Si", 0.8333, 0.5, 0.1627], ["Si", 0.0, 0.8333, 0.1627], ["Si", 0.0, 0.3333, 0.1627], ["C", 1.0, 0.5, 0.1762], ["C", 0.1667, 0.8333, 0.1762], ["C", 0.0, 0.0, 0.1762], ["C", 0.1667, 0.3333, 0.1762], ["C", 0.3333, 0.6667, 0.1762], ["C", 0.3333, 0.1667, 0.1762], ["C", 0.5, 0.5, 0.1762], ["C", 0.6667, 0.8333, 0.1762], ["C", 0.5, 1.0, 0.1762], ["C", 0.6667, 0.3333, 0.1762], ["C", 0.8333, 0.6667, 0.1762], ["C", 0.8333, 0.1667, 0.1762], ["Si", 1.0, 0.5, 0.2169], ["Si", 0.1667, 0.8333, 0.2169], ["Si", 0.0, 0.0, 0.2169], ["Si", 0.1667, 0.3333, 0.2169], ["Si", 0.3333, 0.6667, 0.2169], ["Si", 0.3333, 0.1667, 0.2169], ["Si", 0.5, 0.5, 0.2169], ["Si", 0.6667, 0.8333, 0.2169], ["Si", 0.5, 1.0, 0.2169], ["Si", 0.6667, 0.3333, 0.2169], ["Si", 0.8333, 0.6667, 0.2169], ["Si", 0.8333, 0.1667, 0.2169], ["C", 0.1667, 0.6667, 0.2305], ["C", 0.3333, 0.0, 0.2305], ["C", 0.1667, 0.1667, 0.2305], ["C", 0.3333, 0.5, 0.2305], ["C", 0.5, 0.8333, 0.2305], ["C", 0.5, 0.3333, 0.2305], ["C", 0.6667, 0.6667, 0.2305], ["C", 0.8333, 0.0, 0.2305], ["C", 0.6667, 0.1667, 0.2305], ["C", 0.8333, 0.5, 0.2305], ["C", 0.0, 0.8333, 0.2305], ["C", 0.0, 0.3333, 0.2305], ["H", 0.1667, 0.6667, 0.2536], ["H", 0.3333, 0.0, 0.2536], ["H", 0.1667, 0.1667, 0.2536], ["H", 0.3333, 0.5, 0.2536], ["H", 0.5, 0.8333, 0.2536], ["H", 0.5, 0.3333, 0.2536], ["H", 0.6667, 0.6667, 0.2536], ["H", 0.8333, 0.0, 0.2536], ["H", 0.6667, 0.1667, 0.2536], ["H", 0.8333, 0.5, 0.2536], ["H", 0.0, 0.8333, 0.2536], ["H", 0.0, 0.3333, 0.2536], ["O", 0.9997, 0.2466, 0.7113], ["O", 0.4089, 0.7815, 0.75], ["O", 0.3137, 0.6359, 0.6259], ["O", 0.3714, 0.6837, 0.9652], ["B", 0.0674, 0.2074, 0.8518], ["O", 0.2897, 0.5825, 0.7155], ["O", 0.5951, 0.1818, 0.8099], ["O", 0.7076, 0.7111, 0.7972], ["O", 0.8639, 0.8791, 0.7607], ["O", 0.9648, 0.7357, 0.9242], ["O", 0.8483, 0.1389, 0.9632], ["B", 0.9631, 0.681, 0.6854], ["B", 0.7531, 0.7308, 0.7694], ["O", 0.1749, 0.9247, 0.7718], ["B", 0.3818, 0.6063, 0.6921], ["O", 0.3071, 0.9378, 0.6749], ["B", 0.1766, 0.1505, 0.8282], ["B", 0.7611, 0.3357, 0.7423], ["O", 0.528, 0.9854, 0.7009], ["B", 0.3592, 0.2682, 0.9408], ["O", 0.424, 0.3442, 0.6644], ["B", 0.3242, 0.5077, 0.636], ["Mg", 0.041, 0.8965, 0.7413], ["O", 0.4057, 0.9319, 0.8109], ["B", 0.8895, 0.047, 0.9483], ["O", 0.4013, 0.1046, 0.7142], ["O", 0.8952, 0.0211, 0.8034], ["O", 0.7409, 0.7486, 0.6711], ["O", 0.0795, 0.642, 0.6866], ["O", 0.1972, 0.1304, 0.672], ["O", 0.6431, 0.2939, 0.7237], ["O", 0.4569, 0.5194, 0.6251], ["O", 0.9758, 0.9981, 0.6246], ["O", 0.9802, 0.791, 0.666], ["O", 0.0085, 0.8765, 0.8103], ["O", 0.2006, 0.2827, 0.8371], ["O", 0.6197, 0.6665, 0.8888], ["B", 0.8435, 0.6464, 0.94], ["B", 0.9961, 0.4224, 0.9377], ["Mg", 0.7298, 0.3653, 0.6707], ["O", 0.0873, 0.3722, 0.926], ["B", 0.0066, 0.1556, 0.7305], ["O", 0.9724, 0.0023, 0.9641], ["O", 0.4685, 0.4126, 0.8751], ["B", 0.8977, 0.0078, 0.775], ["O", 0.8088, 0.8371, 0.8418], ["O", 0.262, 0.2945, 0.9264], ["O", 0.0855, 0.0877, 0.7199], ["O", 0.1898, 0.367, 0.6249], ["B", 0.9237, 0.3187, 0.7071], ["B", 0.6029, 0.4364, 0.949], ["O", 0.175, 0.9483, 0.914], ["O", 0.9863, 0.7276, 0.7169], ["O", 0.6622, 0.355, 0.9653], ["O", 0.3223, 0.1815, 0.9648], ["Mg", 0.265, 0.7538, 0.6563], ["B", 0.6105, 0.2124, 0.782], ["B", 0.5409, 0.8705, 0.6954], ["B", 0.5009, 0.7825, 0.9526], ["B", 0.3189, 0.2186, 0.6542], ["B", 0.1804, 0.3404, 0.9401], ["B", 0.5699, 0.5603, 0.8694], ["O", 0.4928, 0.8549, 0.9286], ["O", 0.8406, 0.6835, 0.9676], ["O", 0.1528, 0.8417, 0.9615], ["B", 0.1387, 0.9614, 0.7971], ["O", 0.1806, 0.8239, 0.6248], ["O", 0.0172, 0.492, 0.9638], ["O", 0.4998, 0.1308, 0.7613], ["O", 0.1665, 0.686, 0.7381], ["O", 0.7082, 0.8849, 0.6238], ["B", 0.0875, 0.6799, 0.7157], ["O", 0.8621, 0.1502, 0.6241], ["O", 0.7396, 0.3208, 0.7711], ["O", 0.5893, 0.2785, 0.8752], ["O", 0.6931, 0.1521, 0.8939], ["O", 0.5094, 0.028, 0.6253], ["B", 0.8445, 0.0049, 0.6346], ["B", 0.9321, 0.9397, 0.8242], ["B", 0.5042, 0.0474, 0.8241], ["O", 0.8102, 0.5737, 0.6787], ["O", 0.7118, 0.6352, 0.7486], ["O", 0.8875, 0.3895, 0.9201], ["B", 0.3786, 0.4135, 0.6849], ["O", 0.6542, 0.2941, 0.6271], ["B", 0.1934, 0.1789, 0.6997], ["O", 0.3362, 0.1524, 0.8859], ["O", 0.6098, 0.5887, 0.8403], ["O", 0.2841, 0.3157, 0.7065], ["O", 0.8071, 0.6594, 0.6276], ["B", 0.4302, 0.0321, 0.6899], ["O", 0.5375, 0.0493, 0.8531], ["O", 0.4965, 0.3257, 0.9296], ["O", 0.8926, 0.3786, 0.7305], ["O", 0.8882, 0.3299, 0.68], ["O", 0.3128, 0.1536, 0.628], ["O", 0.7227, 0.53, 0.9292], ["Mg", 0.8929, 0.2167, 0.9019], ["Mg", 0.687, 0.3227, 0.9152], ["B", 0.8305, 0.7021, 0.6564], ["O", 0.8633, 0.0221, 0.9197], ["B", 0.5115, 0.1761, 0.7327], ["O", 0.6688, 0.8694, 0.702], ["B", 0.7069, 0.7104, 0.8265], ["O", 0.045, 0.0568, 0.8442], ["O", 0.493, 0.0119, 0.9641], ["B", 0.3132, 0.0437, 0.9051], ["Mg", 0.7716, 0.8617, 0.888], ["O", 0.8394, 0.007, 0.6653], ["O", 0.1848, 0.3506, 0.9688], ["Mg", 0.0029, 0.3332, 0.6466], ["O", 0.6329, 0.8219, 0.9653], ["B", 0.0984, 0.8431, 0.9342], ["B", 0.2997, 0.6831, 0.7352], ["Mg", 0.6788, 0.6321, 0.7088], ["B", 0.607, 0.153, 0.8731], ["O", 0.4271, 0.0334, 0.9163], ["B", 0.5639, 0.1549, 0.6401], ["O", 0.435, 0.7505, 0.6802], ["O", 0.5332, 0.4981, 0.9657], ["Mg", 0.3533, 0.9034, 0.7718], ["O", 0.2311, 0.1031, 0.808], ["O", 0.9897, 0.4831, 0.6262], ["O", 0.5468, 0.1667, 0.6684], ["O", 0.2983, 0.489, 0.6677], ["B", 0.7526, 0.879, 0.6783], ["O", 0.9461, 0.1265, 0.7569], ["B", 0.468, 0.9652, 0.9359], ["O", 0.9822, 0.2322, 0.8664], ["B", 0.4623, 0.2845, 0.8786], ["Mg", 0.1549, 0.9502, 0.651], ["O", 0.4822, 0.5492, 0.6967]]}, "structure_after_r2scan": {"lattice_angstrom": [[9.228, 5.328, 0.0], [-9.228, 5.328, 0.0], [0.0, 0.0, 46.423]], "sites_fractional": [["Si", 0.9977, 0.4973, 0.5919], ["Si", 0.168, 0.8277, 0.5903], ["Si", 0.9956, 0.997, 0.5895], ["Si", 0.1686, 0.3367, 0.5891], ["Si", 0.3282, 0.661, 0.5899], ["Si", 0.33, 0.1649, 0.5908], ["Si", 0.4934, 0.504, 0.5911], ["Si", 0.6713, 0.8391, 0.5901], ["Si", 0.501, 0.002, 0.5895], ["Si", 0.6665, 0.3283, 0.5911], ["Si", 0.8289, 0.6645, 0.5925], ["Si", 0.838, 0.1628, 0.5888], ["C", 0.1643, 0.6624, 0.5764], ["C", 0.333, 0.001, 0.577], ["C", 0.1657, 0.1661, 0.5776], ["C", 0.3315, 0.4998, 0.5748], ["C", 0.4978, 0.832, 0.5783], ["C", 0.4991, 0.334, 0.5794], ["C", 0.6647, 0.6669, 0.578], ["C", 0.8342, 0.999, 0.5742], ["C", 0.6697, 0.1657, 0.5765], ["C", 0.8302, 0.4983, 0.5784], ["C", 0.9992, 0.8302, 0.5781], ["C", 0.0002, 0.3327, 0.5765], ["Si", 0.1659, 0.6653, 0.5362], ["Si", 0.3331, 0.0003, 0.5362], ["Si", 0.1664, 0.1665, 0.5363], ["Si", 0.3328, 0.5002, 0.5353], ["Si", 0.4994, 0.8328, 0.5365], ["Si", 0.4999, 0.3337, 0.5369], ["Si", 0.6663, 0.6666, 0.5368], ["Si", 0.8336, 0.9998, 0.535], ["Si", 0.6677, 0.1667, 0.5359], ["Si", 0.8327, 0.4997, 0.537], ["Si", 0.9993, 0.8321, 0.5368], ["Si", 0.0002, 0.3335, 0.5361], ["C", 0.1667, 0.5, 0.5226], ["C", 0.3333, 0.8333, 0.5226], ["C", 0.1667, 1.0, 0.5226], ["C", 0.3333, 0.3333, 0.5226], ["C", 0.5, 0.6667, 0.5226], ["C", 0.5, 0.1667, 0.5226], ["C", 0.6667, 0.5, 0.5226], ["C", 0.8333, 0.8333, 0.5226], ["C", 0.6667, 1.0, 0.5226], ["C", 0.8333, 0.3333, 0.5226], ["C", 0.0, 0.6667, 0.5226], ["C", 0.0, 0.1667, 0.5226], ["Si", 0.1667, 0.5, 0.4818], ["Si", 0.3333, 0.8333, 0.4818], ["Si", 0.1667, 1.0, 0.4818], ["Si", 0.3333, 0.3333, 0.4818], ["Si", 0.5, 0.6667, 0.4818], ["Si", 0.5, 0.1667, 0.4818], ["Si", 0.6667, 0.5, 0.4818], ["Si", 0.8333, 0.8333, 0.4818], ["Si", 0.6667, 1.0, 0.4818], ["Si", 0.8333, 0.3333, 0.4818], ["Si", 0.0, 0.6667, 0.4818], ["Si", 0.0, 0.1667, 0.4818], ["C", 0.1667, 0.6667, 0.4683], ["C", 0.3333, 0.0, 0.4683], ["C", 0.1667, 0.1667, 0.4683], ["C", 0.3333, 0.5, 0.4683], ["C", 0.5, 0.8333, 0.4683], ["C", 0.5, 0.3333, 0.4683], ["C", 0.6667, 0.6667, 0.4683], ["C", 0.8333, 0.0, 0.4683], ["C", 0.6667, 0.1667, 0.4683], ["C", 0.8333, 0.5, 0.4683], ["C", 0.0, 0.8333, 0.4683], ["C", 0.0, 0.3333, 0.4683], ["Si", 0.1667, 0.6667, 0.4276], ["Si", 0.3333, 0.0, 0.4276], ["Si", 0.1667, 0.1667, 0.4276], ["Si", 0.3333, 0.5, 0.4276], ["Si", 0.5, 0.8333, 0.4276], ["Si", 0.5, 0.3333, 0.4276], ["Si", 0.6667, 0.6667, 0.4276], ["Si", 0.8333, 0.0, 0.4276], ["Si", 0.6667, 0.1667, 0.4276], ["Si", 0.8333, 0.5, 0.4276], ["Si", 0.0, 0.8333, 0.4276], ["Si", 0.0, 0.3333, 0.4276], ["C", 1.0, 0.5, 0.4142], ["C", 0.1667, 0.8333, 0.4142], ["C", 0.0, 0.0, 0.4142], ["C", 0.1667, 0.3333, 0.4142], ["C", 0.3333, 0.6667, 0.4142], ["C", 0.3333, 0.1667, 0.4142], ["C", 0.5, 0.5, 0.4142], ["C", 0.6667, 0.8333, 0.4142], ["C", 0.5, 1.0, 0.4142], ["C", 0.6667, 0.3333, 0.4142], ["C", 0.8333, 0.6667, 0.4142], ["C", 0.8333, 0.1667, 0.4142], ["Si", 1.0, 0.5, 0.3734], ["Si", 0.1667, 0.8333, 0.3734], ["Si", 0.0, 0.0, 0.3734], ["Si", 0.1667, 0.3333, 0.3734], ["Si", 0.3333, 0.6667, 0.3734], ["Si", 0.3333, 0.1667, 0.3734], ["Si", 0.5, 0.5, 0.3734], ["Si", 0.6667, 0.8333, 0.3734], ["Si", 0.5, 1.0, 0.3734], ["Si", 0.6667, 0.3333, 0.3734], ["Si", 0.8333, 0.6667, 0.3734], ["Si", 0.8333, 0.1667, 0.3734], ["C", 0.1667, 0.6667, 0.3598], ["C", 0.3333, 0.0, 0.3598], ["C", 0.1667, 0.1667, 0.3598], ["C", 0.3333, 0.5, 0.3598], ["C", 0.5, 0.8333, 0.3598], ["C", 0.5, 0.3333, 0.3598], ["C", 0.6667, 0.6667, 0.3598], ["C", 0.8333, 0.0, 0.3598], ["C", 0.6667, 0.1667, 0.3598], ["C", 0.8333, 0.5, 0.3598], ["C", 0.0, 0.8333, 0.3598], ["C", 0.0, 0.3333, 0.3598], ["H", 0.1667, 0.6667, 0.3367], ["H", 0.3333, 0.0, 0.3367], ["H", 0.1667, 0.1667, 0.3367], ["H", 0.3333, 0.5, 0.3367], ["H", 0.5, 0.8333, 0.3367], ["H", 0.5, 0.3333, 0.3367], ["H", 0.6667, 0.6667, 0.3367], ["H", 0.8333, 0.0, 0.3367], ["H", 0.6667, 0.1667, 0.3367], ["H", 0.8333, 0.5, 0.3367], ["H", 0.0, 0.8333, 0.3367], ["H", 0.0, 0.3333, 0.3367], ["Si", 0.003, 0.4974, 0.9987], ["Si", 0.1633, 0.8346, 0.9973], ["Si", 0.9951, 0.0, 0.9999], ["Si", 0.1702, 0.3357, 0.0026], ["Si", 0.3391, 0.668, 0.0002], ["Si", 0.3316, 0.1694, 0.9998], ["Si", 0.5066, 0.499, 0.0004], ["Si", 0.6609, 0.8295, 0.0009], ["Si", 0.4987, 0.0025, 0.9992], ["Si", 0.6673, 0.336, 1.0], ["Si", 0.8347, 0.6691, 0.0018], ["Si", 0.8361, 0.1611, 0.9988], ["C", 0.1684, 0.6681, 0.0112], ["C", 0.3308, 0.0003, 0.0119], ["C", 0.1642, 0.165, 0.0138], ["C", 0.3392, 0.5025, 0.014], ["C", 0.4992, 0.8369, 0.0142], ["C", 0.4996, 0.3311, 0.0143], ["C", 0.6673, 0.6674, 0.0144], ["C", 0.8291, 0.9957, 0.0139], ["C", 0.6697, 0.1677, 0.0114], ["C", 0.8371, 0.5011, 0.0131], ["C", 0.0021, 0.8367, 0.0133], ["C", 0.9991, 0.3311, 0.0134], ["Si", 0.1669, 0.6673, 0.0533], ["Si", 0.3324, 0.9996, 0.0535], ["Si", 0.166, 0.1657, 0.0543], ["Si", 0.3351, 0.5009, 0.0544], ["Si", 0.4998, 0.8343, 0.0544], ["Si", 0.4996, 0.3327, 0.0544], ["Si", 0.6665, 0.6668, 0.0546], ["Si", 0.8323, 0.999, 0.0543], ["Si", 0.6675, 0.1667, 0.0534], ["Si", 0.8343, 0.4999, 0.054], ["Si", 0.0011, 0.8346, 0.054], ["Si", 0.9989, 0.3326, 0.0541], ["C", 0.1667, 0.5, 0.0677], ["C", 0.3333, 0.8333, 0.0677], ["C", 0.1667, 1.0, 0.0677], ["C", 0.3333, 0.3333, 0.0677], ["C", 0.5, 0.6667, 0.0677], ["C", 0.5, 0.1667, 0.0677], ["C", 0.6667, 0.5, 0.0677], ["C", 0.8333, 0.8333, 0.0677], ["C", 0.6667, 1.0, 0.0677], ["C", 0.8333, 0.3333, 0.0677], ["C", 0.0, 0.6667, 0.0677], ["C", 0.0, 0.1667, 0.0677], ["Si", 0.1667, 0.5, 0.1085], ["Si", 0.3333, 0.8333, 0.1085], ["Si", 0.1667, 1.0, 0.1085], ["Si", 0.3333, 0.3333, 0.1085], ["Si", 0.5, 0.6667, 0.1085], ["Si", 0.5, 0.1667, 0.1085], ["Si", 0.6667, 0.5, 0.1085], ["Si", 0.8333, 0.8333, 0.1085], ["Si", 0.6667, 1.0, 0.1085], ["Si", 0.8333, 0.3333, 0.1085], ["Si", 0.0, 0.6667, 0.1085], ["Si", 0.0, 0.1667, 0.1085], ["C", 0.1667, 0.6667, 0.1221], ["C", 0.3333, 0.0, 0.1221], ["C", 0.1667, 0.1667, 0.1221], ["C", 0.3333, 0.5, 0.1221], ["C", 0.5, 0.8333, 0.1221], ["C", 0.5, 0.3333, 0.1221], ["C", 0.6667, 0.6667, 0.1221], ["C", 0.8333, 0.0, 0.1221], ["C", 0.6667, 0.1667, 0.1221], ["C", 0.8333, 0.5, 0.1221], ["C", 0.0, 0.8333, 0.1221], ["C", 0.0, 0.3333, 0.1221], ["Si", 0.1667, 0.6667, 0.1627], ["Si", 0.3333, 0.0, 0.1627], ["Si", 0.1667, 0.1667, 0.1627], ["Si", 0.3333, 0.5, 0.1627], ["Si", 0.5, 0.8333, 0.1627], ["Si", 0.5, 0.3333, 0.1627], ["Si", 0.6667, 0.6667, 0.1627], ["Si", 0.8333, 0.0, 0.1627], ["Si", 0.6667, 0.1667, 0.1627], ["Si", 0.8333, 0.5, 0.1627], ["Si", 0.0, 0.8333, 0.1627], ["Si", 0.0, 0.3333, 0.1627], ["C", 1.0, 0.5, 0.1762], ["C", 0.1667, 0.8333, 0.1762], ["C", 0.0, 0.0, 0.1762], ["C", 0.1667, 0.3333, 0.1762], ["C", 0.3333, 0.6667, 0.1762], ["C", 0.3333, 0.1667, 0.1762], ["C", 0.5, 0.5, 0.1762], ["C", 0.6667, 0.8333, 0.1762], ["C", 0.5, 1.0, 0.1762], ["C", 0.6667, 0.3333, 0.1762], ["C", 0.8333, 0.6667, 0.1762], ["C", 0.8333, 0.1667, 0.1762], ["Si", 1.0, 0.5, 0.2169], ["Si", 0.1667, 0.8333, 0.2169], ["Si", 0.0, 0.0, 0.2169], ["Si", 0.1667, 0.3333, 0.2169], ["Si", 0.3333, 0.6667, 0.2169], ["Si", 0.3333, 0.1667, 0.2169], ["Si", 0.5, 0.5, 0.2169], ["Si", 0.6667, 0.8333, 0.2169], ["Si", 0.5, 1.0, 0.2169], ["Si", 0.6667, 0.3333, 0.2169], ["Si", 0.8333, 0.6667, 0.2169], ["Si", 0.8333, 0.1667, 0.2169], ["C", 0.1667, 0.6667, 0.2305], ["C", 0.3333, 0.0, 0.2305], ["C", 0.1667, 0.1667, 0.2305], ["C", 0.3333, 0.5, 0.2305], ["C", 0.5, 0.8333, 0.2305], ["C", 0.5, 0.3333, 0.2305], ["C", 0.6667, 0.6667, 0.2305], ["C", 0.8333, 0.0, 0.2305], ["C", 0.6667, 0.1667, 0.2305], ["C", 0.8333, 0.5, 0.2305], ["C", 0.0, 0.8333, 0.2305], ["C", 0.0, 0.3333, 0.2305], ["H", 0.1667, 0.6667, 0.2536], ["H", 0.3333, 0.0, 0.2536], ["H", 0.1667, 0.1667, 0.2536], ["H", 0.3333, 0.5, 0.2536], ["H", 0.5, 0.8333, 0.2536], ["H", 0.5, 0.3333, 0.2536], ["H", 0.6667, 0.6667, 0.2536], ["H", 0.8333, 0.0, 0.2536], ["H", 0.6667, 0.1667, 0.2536], ["H", 0.8333, 0.5, 0.2536], ["H", 0.0, 0.8333, 0.2536], ["H", 0.0, 0.3333, 0.2536], ["O", 0.9985, 0.2306, 0.7107], ["O", 0.423, 0.789, 0.7456], ["O", 0.3147, 0.6321, 0.6258], ["O", 0.3725, 0.6814, 0.9652], ["B", 0.0781, 0.1983, 0.8529], ["O", 0.2883, 0.5753, 0.7151], ["O", 0.6122, 0.1908, 0.8089], ["O", 0.7219, 0.7046, 0.7983], ["O", 0.8786, 0.8713, 0.7616], ["O", 0.9646, 0.7358, 0.9243], ["O", 0.8495, 0.1392, 0.9634], ["B", 0.9673, 0.673, 0.6848], ["B", 0.7637, 0.7243, 0.7704], ["O", 0.1917, 0.9262, 0.7723], ["B", 0.3798, 0.5983, 0.6915], ["O", 0.3139, 0.9319, 0.6747], ["B", 0.1917, 0.1438, 0.8302], ["B", 0.7767, 0.34, 0.7413], ["O", 0.5474, 0.9878, 0.6972], ["B", 0.3593, 0.266, 0.9409], ["O", 0.4254, 0.3396, 0.6643], ["B", 0.3237, 0.5026, 0.6356], ["Mg", 0.0554, 0.8895, 0.7416], ["O", 0.4288, 0.9382, 0.8084], ["B", 0.8912, 0.0475, 0.9487], ["O", 0.4159, 0.0984, 0.7138], ["O", 0.9119, 0.0151, 0.8041], ["O", 0.7484, 0.7428, 0.6712], ["O", 0.085, 0.6356, 0.6866], ["O", 0.1994, 0.1247, 0.6719], ["O", 0.6599, 0.2925, 0.7217], ["O", 0.4561, 0.5141, 0.625], ["O", 0.9736, 0.9956, 0.6246], ["O", 0.9868, 0.7847, 0.6658], ["O", 0.0259, 0.8717, 0.8112], ["O", 0.2129, 0.275, 0.8389], ["O", 0.6276, 0.6676, 0.8895], ["B", 0.8429, 0.6456, 0.9401], ["B", 0.9972, 0.4221, 0.9377], ["Mg", 0.7231, 0.3549, 0.6743], ["O", 0.089, 0.3722, 0.9259], ["B", 0.01, 0.1444, 0.7304], ["O", 0.9734, 0.002, 0.9644], ["O", 0.4722, 0.4138, 0.8761], ["B", 0.9111, 0.0003, 0.7756], ["O", 0.8243, 0.8313, 0.8426], ["O", 0.2631, 0.2938, 0.9264], ["O", 0.0918, 0.0791, 0.7202], ["O", 0.1888, 0.3634, 0.6249], ["B", 0.9293, 0.3097, 0.7067], ["B", 0.6029, 0.4338, 0.9492], ["O", 0.1752, 0.9484, 0.9143], ["O", 0.9894, 0.7198, 0.7168], ["O", 0.6622, 0.3522, 0.9652], ["O", 0.3221, 0.1791, 0.9647], ["Mg", 0.2675, 0.7485, 0.6554], ["B", 0.6262, 0.2217, 0.781], ["B", 0.5455, 0.8634, 0.6948], ["B", 0.5018, 0.7804, 0.9527], ["B", 0.3202, 0.2145, 0.6538], ["B", 0.1817, 0.3401, 0.9401], ["B", 0.5769, 0.5604, 0.8704], ["O", 0.4934, 0.8523, 0.9286], ["O", 0.8389, 0.684, 0.9675], ["O", 0.1525, 0.8401, 0.9616], ["B", 0.1566, 0.9585, 0.7982], ["O", 0.1846, 0.8213, 0.6244], ["O", 0.0172, 0.4915, 0.9636], ["O", 0.5186, 0.1357, 0.7603], ["O", 0.1746, 0.6871, 0.7378], ["O", 0.7063, 0.8811, 0.6239], ["B", 0.0921, 0.6745, 0.7154], ["O", 0.8599, 0.147, 0.6242], ["O", 0.7522, 0.3343, 0.77], ["O", 0.5906, 0.2775, 0.8759], ["O", 0.6963, 0.1511, 0.8936], ["O", 0.5096, 0.0252, 0.6249], ["B", 0.8425, 0.0012, 0.6345], ["B", 0.9477, 0.9329, 0.825], ["B", 0.5206, 0.0545, 0.8225], ["O", 0.8181, 0.5669, 0.6773], ["O", 0.7133, 0.6308, 0.7492], ["O", 0.889, 0.3886, 0.9199], ["B", 0.3799, 0.4075, 0.685], ["O", 0.6526, 0.2916, 0.627], ["B", 0.1965, 0.1719, 0.6997], ["O", 0.3376, 0.1527, 0.8864], ["O", 0.6196, 0.5861, 0.8414], ["O", 0.2858, 0.3089, 0.7065], ["O", 0.81, 0.6554, 0.6273], ["B", 0.4429, 0.0312, 0.6877], ["O", 0.5455, 0.0562, 0.8518], ["O", 0.4967, 0.323, 0.9297], ["O", 0.9083, 0.3748, 0.7308], ["O", 0.8871, 0.3206, 0.6803], ["O", 0.3135, 0.1498, 0.6277], ["O", 0.7237, 0.5276, 0.9293], ["Mg", 0.8967, 0.2165, 0.9016], ["Mg", 0.6881, 0.3197, 0.916], ["B", 0.8356, 0.6922, 0.6564], ["O", 0.8661, 0.0228, 0.9201], ["B", 0.5277, 0.1754, 0.7314], ["O", 0.6701, 0.8537, 0.7023], ["B", 0.7206, 0.7059, 0.8277], ["O", 0.0582, 0.0491, 0.8454], ["O", 0.4932, 0.0099, 0.9639], ["B", 0.3137, 0.0423, 0.9053], ["Mg", 0.7828, 0.8611, 0.8892], ["O", 0.8363, 0.001, 0.6654], ["O", 0.1868, 0.351, 0.9686], ["Mg", 0.0002, 0.3304, 0.6459], ["O", 0.634, 0.8206, 0.9653], ["B", 0.0986, 0.8428, 0.9345], ["B", 0.3063, 0.6835, 0.7335], ["Mg", 0.6723, 0.6547, 0.711], ["B", 0.6116, 0.1549, 0.8728], ["O", 0.4263, 0.0286, 0.9159], ["B", 0.5638, 0.1529, 0.6392], ["O", 0.4366, 0.744, 0.6802], ["O", 0.533, 0.4956, 0.9658], ["Mg", 0.3728, 0.91, 0.7695], ["O", 0.2489, 0.0978, 0.8102], ["O", 0.9926, 0.4831, 0.6261], ["O", 0.5421, 0.1623, 0.6676], ["O", 0.2986, 0.484, 0.6676], ["B", 0.7566, 0.8716, 0.6778], ["O", 0.9521, 0.1166, 0.757], ["B", 0.4681, 0.962, 0.9358], ["O", 0.9884, 0.2195, 0.8669], ["B", 0.4647, 0.285, 0.8794], ["Mg", 0.1613, 0.9451, 0.6512], ["O", 0.4817, 0.543, 0.6968]]}, "definitions": "The barrier for holes is the channel's valence edge less the insulator's, and that for electrons is the insulator's conduction edge less the channel's. By our own rule, the glass's valence edge passes over one filled level for every 20 anions, which in oxides usually puts it 0.2 to 0.7 eV under the highest, and with nitrogen can put it further. Its conduction edge passes over up to as many empty levels that are spread over fewer than ten atoms.", "notes_on_the_results": {"known_limit": "Against 12 measured cases on GaN and SiC, ten of this method's conduction edges were within about 0.8 eV, as often high as low. MgO's was about 3 eV too low, and that of an oxide of Al and Ti 1.5 eV too high. So a change in the barrier for electrons between insulators was no better than predicting none. "}, "run_times": ["r²SCAN and HSE06 on the channel's crystal (8 atoms): 8 s on 16 vCPUs (Intel Xeon).", "melt, quench and vibrations of the glass with PET-MAD, 6 runs (132 atoms): 3,527 to 3,620 s each on 4 vCPUs (AMD EPYC).", "r²SCAN relaxation of the glass in the DFT code, 6 runs (132 atoms): 134 to 739 s each on 16 vCPUs (AMD EPYC, Intel Xeon).", "levels of the glass in the DFT code, once with HSE06 and twice with dielectric-dependent PBE0, 6 runs (132 atoms): 233 to 580 s each on 16 vCPUs (AMD EPYC, Intel Xeon).", "melt and quench of the insulator on the channel with PET-MAD, 10 runs (300 atoms): 904 to 1,812 s each on 16 vCPUs (AMD EPYC, Intel Xeon).", "r²SCAN relaxation of the stack in the DFT code, 10 runs (396 atoms): 189 to 757 s each on 16 vCPUs (AMD EPYC, Intel Xeon)."]}